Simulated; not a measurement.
{"formula": "Ba7CuFe6F34", "space_group": "C2/m", "property": "electric field gradients and quadrupole couplings", "method": {"name": "r²SCAN+U (U = 3 eV on Cu and 2.5 eV on Fe)", "program": "dft", "known_error": "In our tests on 74 crystals, none a known magnet or with a U, 83 quadrupole couplings lay typically 10% from the measured ones, but small ones can be far off, and in four salts with nearly degenerate d orbitals Fe's Mössbauer splittings were mostly 1.6 to 3 times too large."}, "notes": ["The gradients are for atoms at rest. Vzz is the tensor's principal value of largest size. A coupling is the size of eQVzz/h, for the isotope's tabulated quadrupole moment Q (Stone, IAEA, INDC(NDS)-0833, 2021). A site's number counts its element's sites in the structure's order.", "The gradients are those of the magnetic state, whose order, uneven filling of the orbitals or slight distortion can give a site a gradient or an asymmetry that the structure's symmetry forbids. Where it makes a site's atoms differ, the largest is given. An NQR line leaves out the hyperfine field of that order, which would split it.", "The remaining notes are on the crystal's structure and ground state.", "In our tests on five chlorides and bromides, the gap in r²SCAN with a U was up to 1.5 eV too narrow. We have tested no fluoride, whose gap may be several eV too narrow.", "r²SCAN+U can choose the wrong magnetic order, or give one to a crystal that really has none.", "Where Cu is beyond divalent, the gap and the moments can be false: r²SCAN with a U gave both to LaCuO₃, whose films are paramagnetic metals (Wang et al., arXiv:2504.07369, 2025)."], "caution": "Some of these results are doubtful; see the notes after them.", "structure": {"cell": {"a": 17.011, "b": 11.371, "c": 7.683, "beta": 101.61}, "sites": [["Ba", "2a", 0, 0, 0], ["Ba", "4i", 0.2641, 0, 0.1308], ["Ba", "8j", 0.1406, 0.2994, 0.3001], ["Cu", "2d", 0, 0.5, 0.5], ["Fe", "4i", 0.1743, 0, 0.5414], ["Fe", "8j", 0.1097, 0.2438, 0.8004], ["F", "4i", 0.1131, 0, 0.303], ["F", "4i", 0.2542, 0, 0.7611], ["F", "4i", 0.441, 0, 0.6788], ["F", "8j", -0.0002, 0.2052, 0.2016], ["F", "8j", 0.0848, 0.3633, 0.6132], ["F", "8j", 0.1087, 0.1238, 0.6118], ["F", "8j", 0.1196, 0.3689, 0.9702], ["F", "8j", 0.1339, 0.1306, 0.9959], ["F", "8j", 0.2219, 0.2603, 0.8046], ["F", "8j", 0.2392, 0.1183, 0.4546]], "relaxed_in": "r²SCAN+U (U = 3 eV on Cu and 2.5 eV on Fe)", "starting_structure": "a measured one from the Crystallography Open Database"}, "values": {"sites": {"Ba1": {"Vzz_1e21_V_per_m2": 12.7, "asymmetry": 0.4, "isotope": "137Ba", "quadrupole_coupling_size_MHz": 72.3, "highest_NQR_line_MHz": 37.1}, "Ba2": {"Vzz_1e21_V_per_m2": 7.7, "asymmetry": 0.49, "isotope": "137Ba", "quadrupole_coupling_size_MHz": 43.9, "highest_NQR_line_MHz": 22.8}, "Ba3": {"Vzz_1e21_V_per_m2": -7.85, "asymmetry": 0.82, "isotope": "137Ba", "quadrupole_coupling_size_MHz": 44.8, "highest_NQR_line_MHz": 24.8}, "Cu": {"Vzz_1e21_V_per_m2": 22.8, "asymmetry": 0.03, "Vzz_axis": "towards a neighbouring F", "isotope": "63Cu", "quadrupole_coupling_size_MHz": 121, "highest_NQR_line_MHz": 60.6}, "Fe1": {"Vzz_1e21_V_per_m2": -1.74, "asymmetry": 0.21}, "Fe2": {"Vzz_1e21_V_per_m2": -3.1, "asymmetry": 0.16}, "F1": {"Vzz_1e21_V_per_m2": 6.68, "asymmetry": 0.05}, "F2": {"Vzz_1e21_V_per_m2": 5.91, "asymmetry": 0.18}, "F3": {"Vzz_1e21_V_per_m2": 9.53, "asymmetry": 0.21}, "F4": {"Vzz_1e21_V_per_m2": 6.26, "asymmetry": 0.34}, "F5": {"Vzz_1e21_V_per_m2": 7.68, "asymmetry": 0.2}, "F6": {"Vzz_1e21_V_per_m2": 9.31, "asymmetry": 0.23}, "F7": {"Vzz_1e21_V_per_m2": 5.98, "asymmetry": 0.4}, "F8": {"Vzz_1e21_V_per_m2": 5.61, "asymmetry": 0.26}, "F9": {"Vzz_1e21_V_per_m2": 6.85, "asymmetry": 0.39}, "F10": {"Vzz_1e21_V_per_m2": 4.75, "asymmetry": 0.15}}}, "ground_state": {"method": "r²SCAN+U", "program": "dft", "energy_above_hull_meV_per_atom": 0, "magnetic_order": "ferrimagnetic", "kind_of_order_is_decided_in_this_method": false}, "notes_on_the_results": {"notes": ["By Löwdin's projections, Cu's d orbitals hold 9.15 electrons, and dxy + dx²−y² − (dxz + dyz)/2 − dz² is +0.80, with z along the axis of Vzz. These counts move charge from anions to cations, so they compare only between sites with like neighbours, and to about 0.03 electron. A positive imbalance makes Vzz more positive, but uneven p orbitals, which aren't counted, often outweigh it.", "Where the asymmetry is near 1, Vzz's sign and axis say little.", "The remaining notes are on the crystal's structure and ground state.", "The magnetic order is undecided, since the lowest states are too close to rank with confidence.", "The electrons with a U may settle in several states, and this is the lowest that a search found in this cell."]}, "run_times": {"this_property": ["r²SCAN+U single point with electric field gradients (48 atoms, 60 k-points, spin-polarised): 2.9 min on 16 vCPUs (AMD EPYC).", "r²SCAN+U single point (48 atoms, 60 k-points, spin-polarised): 3.2 min on 16 vCPUs (AMD EPYC).", "Together these used 96 vCPU-minutes."]}}